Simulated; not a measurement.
{"film": "W", "face": "W(110)", "precursor": "W(C6H6)2", "co_reactants": ["CH3CH2OH"], "abbreviations": {"C6H6": "benzene, C6H6"}, "about": "A calculated cycle of thermal atomic layer deposition (ALD), in growth on one face of the film itself, so it says nothing of nucleation on another material. Its values are calculated, and use a measurement only where they say so. The precursor and the process may never have been tried, and volatility wasn't calculated. * marks an adsorbed species, (g) a gas and (s) a solid. Formulas show which atoms are joined, and no multiple bonds.", "caveat": "In rev-vdW-DF2's tests of this slab with Cl, CO and an adatom, a finer k-mesh than the energies' moved an energy of adsorption by up to 0.04 eV (2.1%), a wider cell (where the site was the same) by 0.010 eV (0.5%), and more held layers by 0.02 eV (0.8%), where the percentages are of those energies' mean size.", "series": ["Thermal ALD on W(110) with CH3CH2OH, in which the metal's precursor changes", "Thermal ALD on W(110) from W(C6H6)2, in which the co-reactant changes", "Thermal ALD from W(C6H6)2 and CH3CH2OH, in which the film or its face changes"], "conditions": "W(C6H6)2 at 10 Pa for 2 s, then CH3CH2OH at 100 Pa for 10 s, each followed by 5 s in vacuum.", "method": {"slab": "The slab was cut from the crystal at rev-vdW-DF2's lattice (a = 3.172 Å), and is 6.7 Å thick, with its lowest 50% of atoms held.", "dft": "Plane-wave PAW DFT in our DFT code. Each adsorbed fragment and each step was calculated alone on a slab about 11 to 14 Å wide. Learned potentials proposed poses and paths, and rev-vdW-DF2 gave the structures and the adsorbates' harmonic vibrations. r²SCAN+rVV10, optB88-vdW and RPBE are single points on those. optB88-vdW is close kin to rev-vdW-DF2, so their agreement shows little. RPBE has no dispersion, and can leave a molecule unbound on those structures, which acts as a false barrier to its landing, so its kinetics means little for bulky precursors.", "network": "The steps were listed by rule: the loss of each ligand, the scissions of small fragments, chosen transfers of H and of ligands, and the ways to volatile products. A step outside that list may be faster. A metal complex or silane that any of our cycles doses is taken only in the pose in which it lands, even where a step makes it on the face. Some have a form that is lower by 0.2 to about 2 eV, so such a step can be far too slow. A larger ligand breaks down only by the one or two routes that a rough search with the learned potential PET-MAD found easiest, and takes H in one order. That choice matters: for one Ru precursor, adding other cycles' carbon fragments cut the growth 7 to 600 times, and the precursor's own deposition thousands of times.", "rates": "Harmonic transition-state theory, on the adsorbates' own modes less a saddle's lowest, with those under 50 cm⁻¹ raised to that, and ideal gases with their full entropy. There's no tunnelling, and equivalent paths count once. Diffusion and a molecule's landing in its adsorbed state are assumed to have no barrier. An atom joins or leaves a solid, with no barrier, as a bare adatom. On a flat face a lone one usually lies well above the solid, so the last ligand may leave more easily at a real step or island. A metal atom can also do so with one of the face's O, as at a kink, and in a further run with one halogen. Either can give etching, which may or may not be real. Where DFT's layers of a compound film's own elements, or of Al or Zn, gather into islands, atoms also pass straight between those and the solids, which can speed etching as well as growth, though a step's values are a lone adatom's. Other atoms first have to leave theirs.", "simulation": "Our own mean-field rate equations, with 15 sites a nm² and nothing fitted to measurements, ran from the clean face for up to 100 cycles. Residues can go on building up for thousands, so even a growth that isn't marked as still changing may later fall, or stop. By-products never return, one with a metal, Si or B but no C or H leaves no faster than its vapour pressure in that functional allows (where it isn't also a reactant, and the calculated solids and 100 Pa of O2 can make it up; RPBE's is often many powers of ten above the others', and can give false etching), and the face keeps its structure. In a cycle, residues stay on top and block the face, and a solid that their chemical potentials favour is only noted. The precursor was also run by itself, on the steps that all its cycles on this face share, and once more with its metal's carbides, nitrides, oxides and phosphides free to grow and one atomic layer of the film within reach. Any carbon of its own can also become graphite, with no barrier, in a third such run, and in no other. In those three its own O, and its N except on a nitride, are crowded as its other fragments are. No other solid has a surface of its own, so the model can miss the growth of an oxide that ends a real window. The cycles ended sooner only where they repeated exactly, or were very slow to integrate. Any others are marked as still changing if their deposit varied by over 5% plus 0.005 atoms a nm² in the last 30, unless they swing. A swing's mean can depend on the time steps. Bare foreign adatoms that are under 1e-20 a site name no solid, unless the face also holds islands of them, or bare carbon chains.", "crowding": "A fragment's binding weakens as in DFT's layers of it, or of one with the same two or more atoms other than H, and steeply beyond the densest, which a small cell can make too sharp for a large ligand. Any other, and NH3, is raised by the layer's spreading pressure times its van der Waals footprint, and if it's volatile by at most its binding. Any attraction in DFT's layers is left out, unless single atoms gather into islands. A gas with a calculated vapour pressure counts as volatile above 1e-4 Pa, a sharp switch that can itself start or stop the growth. Only this cycle's own layers lend their curves, so another cycle on this face may crowd the same fragment differently. A molecule that may lie on top of the layer takes almost no room, so one that evaporates slowly can pile up past a layer. A metal complex's saddle is raised as its reactants are, and any other by the mean of its two sides. There are no hydrogen bonds between unlike species, so NH3 and H2O are hindered too much. In 5678 of our rev-vdW-DF2 calculations of a fragment or a saddle in a layer of another, made after this rule was chosen, the mean rise was 0.52 eV, and 0.80 eV by this rule, whose mean error was 0.50 eV (77% of the rises' mean size). 40% of those layers were of O, CO, Cl or F, and 75% on pure metals. A full layer can jam, since a step's products need their whole size in it, which can give a false lack of growth. Growth can be very sensitive to those sizes: making one residue 7% smaller cut one cycle's a hundredfold, and giving fragments that differ only in H their own sizes, in place of one, moved some onsets by over 200 K, in several functionals alike. The model also assumes that H crowds only H, that bare metal atoms crowd only each other, that a co-reactant's own O, N, halogen, Si, B, Al or Zn species crowd only each other (but for O beside a halide or oxide precursor), and that all the rest crowd each other. In DFT's layers those groups do crowd each other. The assumption stands in for a real layer's defects and for reactions on top of it, so the groups' amounts can add up to more than a real face holds. One further run has a single group. Where a layer was calculated in two cells, and its lone fragment binds more strongly in the wider one than in the narrower, that gain is left out, as is any smaller repulsion."}, "checks_against_measurements": ["This model missed our pass mark against published processes (70% of each outcome right, and temperatures within 50 K, better than guessing their median and 75% in order). So did an earlier version, whose cases guided its changes. It ran at its own doses, on flat faces, and is fitted to no case, but wasn't built blind to any. Growth counted, self-limited or not, at any temperature that the paper tried, unless one foreign solid stayed favoured. The figures are rev-vdW-DF2's. Its new cases are too few for a pass. Of 6 processes that grew the metal, it grew it in 3, but all of those are just old cases with one more dose. In 6 that grew an oxide or a nitride, it grew no metal, but nothing else either. For 7 precursors, its temperatures of decomposition were a mean 219 K from the published ones (42% of the absolute temperature; +162 K with its sign), or 120 K (23%; +40 K) if their carbon can become graphite, against 85 K for guessing their median. Many of the published ones are only upper bounds, and one is disputed. On the old cases, which are no test of the changes, it grew the metal in 19 of the 24 that did (RPBE in 4, and rev-vdW-DF2 in 2 if every adsorbate crowds every other), and wrongly in 3 of the 11 that didn't. It was off by 78 K (16%; +58 K) in 18 lowest reported temperatures of growth, against 47 K for guessing, and by 267 K (50%; +255 K) in 8 of decomposition, or 126 K (24%; +37 K) with graphite, against 86 K. Temperatures outside 50 to 650 °C count as those ends, and without graphite 9 of the 15 precursors didn't decompose below 650 °C. Most of the processes that grew the metal burn the ligands of Ru, Rh or Ir, and none confirms the model's growth from a chloride, or of a silicide or an aluminide.", "The model also missed our pass mark on published processes for Co, Cu, Ni, Pt, W and four nitrides, with no silicide or aluminide among them. They were listed beforehand, but the model was then changed after runs on closely related cycles, and a few weren't calculated. In rev-vdW-DF2 it grew the metal in 13 of 15 that did (7 if every adsorbate crowds every other, and 4 in RPBE), though two of those were only a Cu precursor's own decomposition. The count stayed at 13 until more of nitrogen's steps were added, which made it 14, but that came after these results had been seen, so the gain is no test. It grew the metal in just 2 of 12 more that had been set aside as poorer tests. It grew a conducting nitride in 2 of 10 that did, and only from 450 °C. Of 28 that gave an oxide, another nitride or nothing, it wrongly grew the conductor in 11 (4 with that crowding), and nothing in 14. With O₂ or O₃ as the only co-reactant, all 12 processes of Co, Cu, Ni and W really gave oxides, but it gave the metal in 7. It was off by a mean 122 K (23% of the absolute temperature; +89 K with its sign) in 11 lowest reported temperatures of growth, most of all on the nitrides, against 79 K for guessing their median. In 11 temperatures of decomposition, many only bounds and none on Cu or Ni, it was off by 264 K (51%; +264 K), or 135 K (26%; +84 K) with graphite, against 66 K. Those figures count as 650 °C the 2 that didn't grow below that, and the 7 that didn't decompose (1 with graphite).", "Against the tabulated enthalpies of 26 whole reactions of 12 precursors (halides, carbonyls and RuO₄), for each molecule of precursor, the mean absolute error was 1.57 eV (47% of the mean size) in rev-vdW-DF2, 1.59 (47%) in r²SCAN+rVV10, 1.94 (57%) in optB88-vdW and 1.76 (52%) in RPBE. Every one was too far uphill in every method, so the methods' spread doesn't show this error. VASP repeated three of them in all but RPBE, and was a further 0.05 to 0.36 eV uphill (2% to 13% of the error). In rev-vdW-DF2, 93 differences between them of over 0.3 eV (5.1 on average) were 15% off, and 95% had the right sign. So rev-vdW-DF2 missed our pass mark (0.5 eV and 15%). For 3 that burn two precursors' ligands, the mean absolute error was 5.53 eV (8.9% of the mean size) in rev-vdW-DF2, 4.46 (7.1%) in r²SCAN+rVV10, 5.67 (9.1%) in optB88-vdW and 4.88 (7.8%) in RPBE. So rev-vdW-DF2 missed our pass mark (the same).", "Against 15 barriers of small molecules on Ru, Rh, Ir and NiAl, derived from measurements (three are those of functionals that match molecular beams, one of them RPBE), the mean absolute error was 0.41 eV (46% of the mean size) in rev-vdW-DF2, 0.50 (55%) in r²SCAN+rVV10, 0.35 (39%) in optB88-vdW and 0.16 (18%) in RPBE. On average rev-vdW-DF2 put the 7 from the gas 0.56 eV (77%) too low, the 5 splittings on the surface 0.29 eV (31%) too low and the 3 recombinations 0.28 eV (22%) too high. In rev-vdW-DF2, 29 differences between them of over 0.2 eV (0.87 on average) were 58% off, and 86% had the right sign. So rev-vdW-DF2 missed our pass mark (0.2 eV and 25%, with differences under 50% off and 85% right in sign). RPBE met it. Trends between faces are barely tested. No measured case had a halogen, a precursor or a large ligand, or was on Mo or a silicide.", "Against 9 binding energies of H, O and small molecules on Ru, Rh and Ir, derived from measurements, the mean absolute error was 0.33 eV (29% of the mean size) in rev-vdW-DF2, 0.49 (43%) in r²SCAN+rVV10, 0.33 (29%) in optB88-vdW and 0.29 (25%) in RPBE. In rev-vdW-DF2, all of them were too strong. RPBE's error is mostly that of NH₃ and two alkanes, which it binds too weakly or not at all. In rev-vdW-DF2, 7 differences between them of over 0.2 eV (0.61 on average) were 25% off, and 100% had the right sign. So rev-vdW-DF2 missed our pass mark (0.2 eV and 25%, with differences under 50% off and 85% right in sign). Trends between faces are barely tested. No measured case had a halogen, a precursor or a large ligand, or was on Mo or a compound."], "this_network": {"fragments": 66, "steps": {"with a saddle": 90, "with an estimated top": 2}, "layers": 11}, "how_steps_are_given": "Each functional's list is the reaction energy and the barrier (electronic, in eV), and log10 of the rate constant per second at 200, 300 and 400 °C. All are for the bare face, and count from reactants that lie apart, so crowding changes them. A rate is the constant times each reactant's coverage, and a landing's is for one site at its dose's pressure. The bonds and the prefactor are rev-vdW-DF2's, and the prefactor goes with the electronic barrier at 300 °C. The lists of fastest steps rank only scissions, chosen transfers and desorption, and not additions or most other reverse steps, which may be faster.", "cycle": {"simulation": "rev-vdW-DF2's at 400 °C", "outcome": "no growth of W, with solid C favoured", "route": "A closed route for one unit of film, which doesn't run at any useful rate. It's pieced together from the commonest steps in any of that simulation's cycles, with a preference for taking up a co-reactant and for ordinary by-products.", "net": {"reaction": "W(C6H6)2(g) + 18 CH3CH2OH(g) → W(s) + 18 CH3CHO(g) + 12 CH4(g)", "electronic energy, and free energy at 200, 300 and 400 °C with each gas at 1 bar, in eV": {"rev-vdW-DF2": [0.65, -9.75, -11.49, -13.23], "r²SCAN+rVV10": [1.4, -9.0, -10.74, -12.48], "optB88-vdW": [-0.04, -10.44, -12.18, -13.92], "RPBE": [-2.95, -13.35, -15.09, -16.83]}, "agreement": "The functionals agree on the sign at 300 °C, where they differ by up to 4.35 eV, or 35% of its mean size.", "by_other_methods": {"about": "Enthalpy at 298 K, partly from measurement. The gases and the solid's free atoms are in each method, in Gaussians, with rev-vdW-DF2's vibrations. The atoms condense by their elements' measured enthalpies of sublimation (CRC Handbook, 2000), and a compound forms from its elements in rev-vdW-DF2. It has no spin–orbit coupling, whose lowering of a heavy atom would put deposition further downhill. No rate or simulation uses it. Against the tabulated enthalpies of 12 reductions of gaseous halides and oxides by H₂, the mean absolute error was 0.46 eV (20% of the mean size) in ωB97M-V, 0.55 (23%) in ωB97M(2) and 0.35 (15%) in CCSD(T). So ωB97M-V missed our pass mark (0.5 eV and 15%). On the 26 reactions by which the slabs' methods were checked, the mean absolute error was 0.72 eV (21% of the mean size) in ωB97M-V, 0.85 (25%) in ωB97M(2) and 0.32 (9.4%) in CCSD(T). On the 3 that burn ligands, the mean absolute error was 1.68 eV (2.7% of the mean size) in ωB97M-V, 1.68 (2.7%) in ωB97M(2) and 0.32 (2.1%) in CCSD(T) (on the 1 that gave a value). No scored case had Rh or Ir.", "enthalpy_at_25_°C_eV": {"CCSD(T)": -0.13, "ωB97M-V": -0.84, "ωB97M(2)": 0.1}}}, "doses": [{"dose": "W(C6H6)2", "sum": "W(C6H6)2(g) + 36 H* → W(s) + 12 CH4(g)", "steps": [{"step": "W(C6H6)2(g) → W(C6H6)2*", "rev-vdW-DF2": [-1.89, 0.0, 3.6, 3.6, 3.6], "r²SCAN+rVV10": [-2.2, 0.0, 3.6, 3.6, 3.6], "optB88-vdW": [-1.69, 0.0, 3.6, 3.6, 3.6], "RPBE": [-0.03, 0.0, 1.2, 1.1, 1.2]}, {"step": "W(C6H6)2* → W(cyclo[CCHCHCHCHCH])(C6H6)* + H*", "rev-vdW-DF2": [-4.67, 0.62, 7.3, 8.2, 8.9], "r²SCAN+rVV10": [-5.17, 0.58, 7.7, 8.6, 9.2], "optB88-vdW": [-4.54, 0.68, 6.7, 7.7, 8.4], "RPBE": [-3.76, 0.66, 7.0, 7.9, 8.6], "bonds_at_the_saddle": "C–H 1.58 Å", "log10_prefactor": 13.7}, {"step": "W(cyclo[CCHCHCHCHCH])(C6H6)* → W(C6H6)* + cyclo[CCHCHCHCHCH]*", "rev-vdW-DF2": [0.29, 0.99, 2.4, 4.4, 5.8], "r²SCAN+rVV10": [0.24, 1.16, 0.7, 3.0, 4.6], "optB88-vdW": [0.33, 0.84, 4.1, 5.8, 7.0], "RPBE": [0.33, 0.49, 7.8, 8.9, 9.6], "bonds_at_the_saddle": "W–C 3.14 Å", "log10_prefactor": 13.2}, {"step": "W(C6H6)* → W* + C6H6*", "rev-vdW-DF2": [-0.04, 0.43, 8.0, 8.9, 9.5], "r²SCAN+rVV10": [-0.08, 0.52, 6.9, 8.0, 8.8], "optB88-vdW": [-0.1, 0.33, 9.0, 9.7, 10.2], "RPBE": [-0.19, 0.36, 8.7, 9.5, 10.0], "bonds_at_the_saddle": "W–C 3.37 Å", "log10_prefactor": 12.6}, {"step": "C6H6* → cyclo[CCHCHCHCHCH]* + H*", "rev-vdW-DF2": [-0.04, 0.84, 5.8, 7.1, 8.1], "r²SCAN+rVV10": [-0.09, 5.1, 6.5, 7.6], "optB88-vdW": [-0.04, 0.87, 5.5, 6.9, 7.9], "RPBE": [-0.03, 0.89, 5.3, 6.7, 7.7], "bonds_at_the_saddle": "C–H 1.68 Å", "log10_prefactor": 14.5}, {"step": "cyclo[CCHCHCHCHCH]* → CHCHCHCHCCH*", "times": "2", "rev-vdW-DF2": [-1.36, 0.68, 6.4, 7.5, 8.3], "r²SCAN+rVV10": [-1.63, 0.62, 7.0, 8.0, 8.8], "optB88-vdW": [-1.19, 0.76, 5.5, 6.8, 7.7], "RPBE": [-1.3, 0.73, 5.8, 7.0, 7.9], "bonds_at_the_saddle": "C–C 1.99 Å", "log10_prefactor": 13.5}, {"step": "CHCHCHCHCCH* → CHCCHCHCCH* + H*", "times": "2", "rev-vdW-DF2": [-1.1, 0.47, 8.9, 9.7, 10.2], "r²SCAN+rVV10": [-1.24, 0.48, 8.9, 9.7, 10.2], "optB88-vdW": [-1.13, 0.5, 8.7, 9.5, 10.0], "RPBE": [-1.23, 0.54, 8.2, 9.1, 9.8], "bonds_at_the_saddle": "C–H 1.46 Å", "log10_prefactor": 13.9}, {"step": "CHCCHCHCCH* → CHCCHCHC* + CH*", "times": "2", "rev-vdW-DF2": [-0.09, 1.0, 3.0, 4.8, 6.1], "r²SCAN+rVV10": [-0.24, 0.99, 3.1, 4.9, 6.2], "optB88-vdW": [-0.05, 1.05, 2.4, 4.3, 5.7], "RPBE": [-0.01, 1.13, 1.5, 3.6, 5.0], "bonds_at_the_saddle": "C–C 2.05 Å", "log10_prefactor": 13.6}, {"step": "CHCCHCHC* → CCHCHC* + CH*", "times": "2", "rev-vdW-DF2": [-0.34, 0.93, 4.2, 5.8, 7.0], "r²SCAN+rVV10": [-0.53, 0.94, 4.1, 5.8, 6.9], "optB88-vdW": [-0.33, 0.95, 4.0, 5.7, 6.9], "RPBE": [-0.42, 0.95, 4.0, 5.7, 6.9], "bonds_at_the_saddle": "C–C 2.03 Å", "log10_prefactor": 14.0}, {"step": "CCHCHC* → CCHCC* + H*", "times": "2", "rev-vdW-DF2": [-0.03, 0.98, 3.6, 5.2, 6.4], "r²SCAN+rVV10": [-0.11, 1.03, 3.1, 4.8, 6.0], "optB88-vdW": [0.05, 1.07, 2.7, 4.5, 5.7], "RPBE": [0.05, 1.08, 2.6, 4.4, 5.6], "bonds_at_the_saddle": "C–H 1.41 Å", "log10_prefactor": 13.9}, {"step": "CCHCC* → CHC* + C2*", "times": "2", "rev-vdW-DF2": [-1.31, 0.26, 10.4, 10.8, 11.1], "r²SCAN+rVV10": [-1.62, 0.16, 11.5, 11.7, 11.9], "optB88-vdW": [-1.29, 0.31, 9.8, 10.4, 10.7], "RPBE": [-1.33, 0.33, 9.7, 10.2, 10.6], "bonds_at_the_saddle": "C–C 1.80 Å", "log10_prefactor": 13.1}, {"step": "CHC* → C2* + H*", "times": "2", "rev-vdW-DF2": [-0.15, 1.0, 3.8, 5.5, 6.7], "r²SCAN+rVV10": [-0.28, 1.04, 3.5, 5.2, 6.4], "optB88-vdW": [-0.13, 1.04, 3.5, 5.2, 6.4], "RPBE": [-0.12, 1.08, 3.0, 4.9, 6.1], "bonds_at_the_saddle": "C–H 1.61 Å", "log10_prefactor": 14.3}, {"step": "C2* → 2 C*", "times": "4", "rev-vdW-DF2": [0.17, 1.89, -6.3, -2.8, -0.4], "r²SCAN+rVV10": [0.07, 1.94, -6.9, -3.3, -0.8], "optB88-vdW": [0.24, 1.89, -6.3, -2.8, -0.4], "RPBE": [0.37, 1.86, -6.0, -2.6, -0.2], "bonds_at_the_saddle": "C–C 2.04 Å", "log10_prefactor": 13.8}, {"step": "C* + H* → CH*", "times": "8", "rev-vdW-DF2": [-0.11, 1.17, 1.2, 3.3, 4.8], "r²SCAN+rVV10": [-0.01, 1.26, 0.3, 2.6, 4.2], "optB88-vdW": [-0.17, 1.16, 1.3, 3.4, 4.9], "RPBE": [-0.25, 1.06, 2.4, 4.3, 5.7], "bonds_at_the_saddle": "C–H 1.58 Å", "log10_prefactor": 13.6}, {"step": "CH* + H* → CH2*", "times": "12", "rev-vdW-DF2": [0.88, 1.07, 1.9, 3.9, 5.3], "r²SCAN+rVV10": [1.08, 1.17, 0.8, 3.0, 4.5], "optB88-vdW": [0.86, 1.09, 1.7, 3.7, 5.1], "RPBE": [0.92, 1.08, 1.8, 3.8, 5.2], "bonds_at_the_saddle": "C–H 1.46 Å", "log10_prefactor": 13.2}, {"step": "CH2* + H* → CH3*", "times": "12", "rev-vdW-DF2": [0.43, 1.01, 2.6, 4.5, 5.9], "r²SCAN+rVV10": [0.52, 1.14, 1.2, 3.4, 4.9], "optB88-vdW": [0.39, 1.0, 2.7, 4.6, 6.0], "RPBE": [0.39, 1.01, 2.6, 4.5, 5.9], "bonds_at_the_saddle": "C–H 1.69 Å", "log10_prefactor": 13.4}, {"step": "CH3* + H* → CH4*", "times": "12", "rev-vdW-DF2": [0.86, 1.56, -2.5, 0.6, 2.7], "r²SCAN+rVV10": [1.15, 1.82, -5.2, -1.7, 0.7], "optB88-vdW": [0.69, 1.47, -1.5, 1.3, 3.3], "RPBE": [0.42, 1.4, -0.8, 2.0, 3.9], "bonds_at_the_saddle": "C–H 1.50 Å", "log10_prefactor": 14.3}, {"step": "CH4* → CH4(g)", "times": "12", "rev-vdW-DF2": [0.12, 0.12, 11.3, 11.3, 11.3], "r²SCAN+rVV10": [0.15, 0.15, 11.0, 11.0, 11.1], "optB88-vdW": [0.15, 0.15, 10.9, 11.0, 11.0], "RPBE": [-0.07, 0.0, 13.0, 13.0, 12.7], "log10_prefactor": 12.4}, {"step": "W* → W(s)", "reaction_energy_eV": {"rev-vdW-DF2": -1.3, "r²SCAN+rVV10": -1.36, "optB88-vdW": -1.22, "RPBE": -1.2}}]}, {"dose": "CH3CH2OH", "sum": "18 CH3CH2OH(g) → 18 CH3CHO(g) + 36 H*", "steps": [{"step": "CH3CH2OH(g) → CH3CH2OH*", "times": "18", "rev-vdW-DF2": [-0.97, 0.0, 5.1, 5.0, 5.0], "r²SCAN+rVV10": [-1.13, 0.0, 5.1, 5.0, 5.0], "optB88-vdW": [-1.01, 0.0, 5.1, 5.0, 5.0], "RPBE": [-0.27, 0.0, 4.0, 3.7, 3.5]}, {"step": "CH3CH2OH* → CH3CH2O* + H*", "times": "18", "rev-vdW-DF2": [-1.52, 0.31, 10.9, 11.2, 11.4], "r²SCAN+rVV10": [-1.72, 0.31, 11.0, 11.3, 11.5], "optB88-vdW": [-1.5, 0.36, 10.4, 10.8, 11.1], "RPBE": [-1.25, 0.45, 9.4, 10.0, 10.4], "bonds_at_the_saddle": "O–H 1.20 Å", "log10_prefactor": 13.9}, {"step": "CH3CH2O* → CH3CHO* + H*", "times": "18", "rev-vdW-DF2": [-0.3, 0.82, 5.7, 7.0, 7.9], "r²SCAN+rVV10": [-0.48, 0.8, 5.9, 7.1, 8.0], "optB88-vdW": [-0.16, 0.92, 4.6, 6.1, 7.1], "RPBE": [-0.2, 0.93, 4.6, 6.0, 7.0], "bonds_at_the_saddle": "C–H 1.55 Å", "log10_prefactor": 14.2}, {"step": "CH3CHO* → CH3CHO(g)", "times": "18", "rev-vdW-DF2": [2.22, 2.22, -5.3, -1.3, 1.5], "r²SCAN+rVV10": [2.58, 2.58, -9.2, -4.5, -1.2], "optB88-vdW": [2.15, 2.15, -4.6, -0.7, 2.0], "RPBE": [1.23, 1.23, 5.2, 7.4, 8.9], "log10_prefactor": 18.2}]}]}, "competing_reactions": {"fastest_steps_of_each_reactant_and_ligand": {"W(C6H6)2*": [{"step": "W(C6H6)2* → W(cyclo[CCHCHCHCHCH])(C6H6)* + H*", "values": "as above"}, {"step": "W(C6H6)2* → W(C6H6)* + C6H6*", "note": "Its top isn't a converged saddle, but is held where a learned potential's was.", "rev-vdW-DF2": [-4.34, 2.4, 4.0, 5.1], "r²SCAN+rVV10": [-4.84, 0.85, 3.0, 4.5, 5.5], "optB88-vdW": [-4.17, 0.89, 2.6, 4.1, 5.2], "RPBE": [-3.4, 0.77, 3.9, 5.2, 6.2], "log10_prefactor": 12.0}, {"step": "W(C6H6)2* → W(C6H6)2(g)", "rev-vdW-DF2": [1.89, 1.89, -4.3, -0.8, 1.7], "r²SCAN+rVV10": [2.2, 2.2, -7.7, -3.6, -0.7], "optB88-vdW": [1.69, 1.69, -2.2, 1.0, 3.2], "RPBE": [0.03, 0.03, 13.0, 13.1, 13.1], "log10_prefactor": 15.8}], "CH3CH2OH*": [{"step": "CH3CH2OH* → CH3CH2O* + H*", "values": "as above"}, {"step": "CH3CH2OH* → CH3CH2OH(g)", "rev-vdW-DF2": [0.97, 0.97, 6.6, 8.3, 9.4], "r²SCAN+rVV10": [1.13, 1.13, 4.9, 6.8, 8.1], "optB88-vdW": [1.01, 1.01, 6.2, 7.9, 9.1], "RPBE": [0.27, 0.27, 13.0, 13.1, 13.1], "log10_prefactor": 16.8}, {"step": "CH3CH2OH* → CH3CHOH* + H*", "rev-vdW-DF2": [-0.52, 0.66, 6.6, 7.6, 8.3], "r²SCAN+rVV10": [-0.7, 0.66, 6.7, 7.6, 8.3], "optB88-vdW": [-0.41, 0.76, 5.6, 6.7, 7.5], "RPBE": [-0.24, 0.86, 4.5, 5.9, 6.8], "bonds_at_the_saddle": "C–H 1.49 Å", "log10_prefactor": 13.4}], "C6H6*": [{"step": "C6H6* → cyclo[CCHCHCHCHCH]* + H*", "values": "as above"}, {"step": "C6H6* → CHCHCHCHCHCH*", "rev-vdW-DF2": [-0.45, 0.97, 3.1, 4.8, 6.0], "r²SCAN+rVV10": [-0.64, 0.99, 2.8, 4.6, 5.8], "optB88-vdW": [-0.32, 1.0, 2.7, 4.5, 5.7], "RPBE": [-0.34, 1.0, 2.7, 4.4, 5.7], "bonds_at_the_saddle": "C–C 1.96 Å", "log10_prefactor": 13.3}, {"step": "C6H6* → C6H6(g)", "rev-vdW-DF2": [2.53, 2.53, -10.4, -5.7, -2.4], "r²SCAN+rVV10": [2.95, 2.95, -14.9, -9.3, -5.5], "optB88-vdW": [2.29, 2.29, -7.8, -3.5, -0.6], "RPBE": [0.97, 0.97, 6.2, 8.0, 9.3], "log10_prefactor": 16.6}]}, "the_precursor_alone": {"about": "One dose and purge of the precursor on the clean face at 400 °C, in rev-vdW-DF2's simulation.", "gases_given_off_less_taken_up_per_nm2": {"H2(g)": 7.0, "W(C6H6)2(g)": -1.5, "C6H6(g)": 0.73}, "left_on_each_nm2": {"C2*": 7.0}, "one_of_its_routes": "W(C6H6)2(g) → W(s) + C6H6(g) + 3 H2(g) + 3 C2*", "steps": [{"step": "W(C6H6)2(g) → W(C6H6)2*", "values": "as above"}, {"step": "W(C6H6)2* → W(cyclo[CCHCHCHCHCH])(C6H6)* + H*", "values": "as above"}, {"step": "W(cyclo[CCHCHCHCHCH])(C6H6)* → W(C6H6)* + cyclo[CCHCHCHCHCH]*", "values": "as above"}, {"step": "W(C6H6)* → W* + C6H6*", "values": "as above"}, {"step": "C6H6* → C6H6(g)", "values": "as above"}, {"step": "cyclo[CCHCHCHCHCH]* → CHCHCHCHCCH*", "values": "as above"}, {"step": "CHCHCHCHCCH* → CHCCHCHCCH* + H*", "values": "as above"}, {"step": "CHCCHCHCCH* → CHCCHCHC* + CH*", "values": "as above"}, {"step": "CHCCHCHC* → CCHCHC* + CH*", "values": "as above"}, {"step": "CCHCHC* → CCHCC* + H*", "values": "as above"}, {"step": "CCHCC* → CHC* + C2*", "values": "as above"}, {"step": "CHC* → C2* + H*", "values": "as above"}, {"step": "CH* → C* + H*", "times": "2", "rev-vdW-DF2": [0.11, 1.28, 0.6, 2.8, 4.4], "r²SCAN+rVV10": [0.01, 1.27, 0.7, 2.9, 4.4], "optB88-vdW": [0.17, 1.33, 0.1, 2.3, 4.0], "RPBE": [0.25, 1.32, 0.2, 2.5, 4.1], "bonds_at_the_saddle": "C–H 1.58 Å", "log10_prefactor": 14.1}, {"step": "2 C* → C2*", "rev-vdW-DF2": [-0.17, 1.71, -4.8, -1.7, 0.5], "r²SCAN+rVV10": [-0.07, 1.87, -6.5, -3.1, -0.7], "optB88-vdW": [-0.24, 1.65, -4.1, -1.1, 1.0], "RPBE": [-0.37, 1.5, -2.5, 0.2, 2.2], "bonds_at_the_saddle": "C–C 2.04 Å", "log10_prefactor": 13.4}, {"step": "2 H* → H2*", "times": "3", "rev-vdW-DF2": [1.03, 1.07, 2.5, 4.6, 6.0], "r²SCAN+rVV10": [1.21, 1.23, 0.6, 3.0, 4.8], "optB88-vdW": [1.0, 1.05, 2.8, 4.7, 6.1], "RPBE": [1.01, 1.06, 2.7, 4.7, 6.1], "bonds_at_the_saddle": "H–H 1.05 Å", "log10_prefactor": 14.0}, {"step": "H2* → H2(g)", "times": "3", "rev-vdW-DF2": [0.43, 0.43, 10.3, 11.0, 11.5], "r²SCAN+rVV10": [0.58, 0.58, 8.8, 9.7, 10.4], "optB88-vdW": [0.37, 0.37, 11.0, 11.5, 11.9], "RPBE": [0.25, 0.25, 12.2, 12.6, 12.8], "log10_prefactor": 14.8}, {"step": "W* → W(s)", "values": "as above"}]}, "by_thermodynamics": {"about": "Each reactant's most favourable overall reaction by itself or with the film, whatever its rate, among the calculated solids and this network's gases, by rev-vdW-DF2's free energy at 300 °C.", "W(C6H6)2": {"reaction": "11 W(s) + W(C6H6)2(g) → 12 WC(s) + 6 H2(g)", "electronic energy, and free energy at 200, 300 and 400 °C with each gas at 1 bar, in eV": {"rev-vdW-DF2": [-8.59, -12.39, -12.88, -13.36], "r²SCAN+rVV10": [-8.09, -11.89, -12.38, -12.86], "optB88-vdW": [-8.11, -11.91, -12.4, -12.88], "RPBE": [-4.4, -8.21, -8.69, -9.18]}, "agreement": "The functionals agree on the sign at 300 °C, where they differ by up to 4.19 eV, or 36% of its mean size."}, "CH3CH2OH": {"reaction": "2.362 W(s) + CH3CH2OH(g) → 0.02128 W17O47(s) + 2 WC(s) + 3 H2(g)", "electronic energy, and free energy at 200, 300 and 400 °C with each gas at 1 bar, in eV": {"rev-vdW-DF2": [-1.23, -2.7, -2.87, -3.05], "r²SCAN+rVV10": [-1.01, -2.49, -2.66, -2.83], "optB88-vdW": [-1.32, -2.79, -2.96, -3.14], "RPBE": [-0.2, -1.67, -1.84, -2.02]}, "agreement": "The functionals agree on the sign at 300 °C, where they differ by up to 1.12 eV, or 43% of its mean size."}}, "decomposition_in_the_gas": {"method": "Single points in Gaussian bases in our DFT code, on PBE0-D3(BJ) structures, for the single steps that a search with the learned potential OrbMol-v2 found likeliest. Saddles have transition-state theory's rates, and bonds that break without one a ceiling, from rejoining at every collision. The rates are for 10 Pa of the vapour in 100 Pa of N2, and are forward ones alone, so less is lost where the products rejoin. Surfaces, chains and routes of several steps aren't counted, and can be far faster. Against 5 measured rates of silanes' and aluminium alkyls' eliminations at high pressure, the rates were off by a mean factor of 18.1 in ωB97M-V, 19.8 in PBE0-D3(BJ) and 86.0 in r²SCAN-D4. As free-energy barriers, in ωB97M-V, 8 differences between them of over 0.2 eV (0.68 on average) were 29% off, and 100% had the right sign. So ωB97M-V missed our pass mark (tenfold, with differences under 50% off and 85% right in sign). No transition metal's rate was checked, nor the slowing at low pressure. These rates aren't in the simulation.", "W(C6H6)2": {"fastest_at_400_°C": "W(C6H6)2 → W(C6H6) + C6H6", "log10 of a ceiling on the calculated channels' forward rate per second at 200, 300 and 400 °C": {"ωB97M-V": [-22.9, -15.5, -10.2], "PBE0-D3(BJ)": [-22.8, -15.4, -10.2], "r²SCAN-D4": [-22.5, -15.1, -10.0], "ωB97M(2)": [-27.0, -18.9, -13.1]}}, "CH3CH2OH": {"fastest_at_400_°C": "CH3CH2OH → C2H4 + H2O", "log10 of the calculated channels' forward rate per second at 200, 300 and 400 °C": {"ωB97M-V": [-16.4, -11.2, -7.5], "PBE0-D3(BJ)": [-16.1, -10.9, -7.2], "r²SCAN-D4": [-14.7, -9.7, -6.2], "ωB97M(2)": [-16.9, -11.6, -7.8], "CCSD(T)": [-17.1, -11.8, -7.9]}}}}, "simulated_growth": {"about": "Simulated every 25 °C. Growth is the metal's atoms a nm² in the last cycle, and counts from 0.15. It's unlimited, as in chemical vapour deposition, if it's over 30 or if a dose of the precursor by itself still deposits over a quarter as much after 200 to 1,900 s of it, on the shared steps, which lack any traps or routes that this cycle's add. That deposit may then still be changing, by tenfold or more. What one reactant deposits otherwise is named at about that share, and etching is a net loss of the metal. Such rates assume an endless supply of gas. Self-limited growth needn't be saturated, since the cycle may clear the residues that stop a reactant by itself. A window is where growth is self-limited, the metal's share of the deposit is within 9 at.% of the film's, the precursor doesn't go on depositing with its residues, and no foreign solid is named. One is named only if it's favoured at the end of every dose (in unlimited growth, of the precursor's), among the elements and the incomplete set of compounds, nearly all binary, that were calculated. The face also has to hold over one atom a nm² of each of its foreign elements, even if only in whole ligands, so a solid may be favoured within a window too. Of several, the one that gains most for each of its atoms is named, though another may be more stable. All four functionals put every checked deposition from a halide, a carbonyl or RuO4 too far uphill, by about half of its enthalpy's mean size, so a lack of growth, or etching, may be false even where they agree.", "doubt": "The precursor's carbon has no sink in the model's main runs, so any that stays shuts the face, and limits the growth by assumption. A lack of deposition by the precursor alone, or a window's upper end, is therefore no sign that it's stable. In the other limit, if its carbon can also become graphite with no barrier, which may be too easy, the precursor alone first goes on depositing at 200 °C in rev-vdW-DF2. Only bare C atoms and chains become graphite, so any other fragments can jam the face, and delay that by over 100 K. ", "rev-vdW-DF2": {"outcomes": {"50 to 150 °C": "no growth of W, with solid WC favoured", "175 to 650 °C": "no growth of W, with solid C favoured"}, "°C": [100, 150, 200, 250, 300, 350, 400], "W in a cycle": [0, 0, 0, 0, 0, 0, 0], "W from the precursor alone, with no sink for its carbon": [0, 0, 0, 0, 0, 0, 0], "W from the precursor alone, if its residues can form solids, and its carbon graphite, with no barrier": [0, 0, 3.9, 260, 720, 500, 290], "C left in broken ligands by its first dose": [8.3, 8.3, 8.3, 15, 14, 14, 14], "at_400_°C_where_the_cycles_give_no_growth": {"left_on_each_nm2": {"C2*": 7.0}}}, "r²SCAN+rVV10": {"outcomes": {"50 to 150 °C": "no growth of W, with solid WC favoured", "175 to 650 °C": "no growth of W, with solid C favoured"}, "°C": [100, 150, 200, 250, 300, 350, 400], "W in a cycle": [0, 0, 0, 0, 0, 0, 0], "W from the precursor alone, with no sink for its carbon": [0, 0, 0, 0.021, 0, 0, 0], "W from the precursor alone, if its residues can form solids, and its carbon graphite, with no barrier": [0, 0, 0.024, 1.6, 90, 140, 100], "C left in broken ligands by its first dose": [8.3, 8.3, 8.3, 12, 13, 14, 14], "at_400_°C_where_the_cycles_give_no_growth": {"left_on_each_nm2": {"C2*": 7.0}}}, "optB88-vdW": {"outcomes": {"50 to 100 °C": "no growth of W, with solid WC favoured", "125 to 650 °C": "no growth of W, with solid C favoured"}, "°C": [100, 150, 200, 250, 300, 350, 400], "W in a cycle": [0, 0, 0, 0, 0, 0, 0], "W from the precursor alone, with no sink for its carbon": [0, 0, 0, 0, 0, 0, 0], "W from the precursor alone, if its residues can form solids, and its carbon graphite, with no barrier": [0, 1.4, 15, 140, 180, 120, 79], "C left in broken ligands by its first dose": [8.3, 14, 14, 14, 13, 13, 13], "at_400_°C_where_the_cycles_give_no_growth": {"left_on_each_nm2": {"C2*": 7.0, "O*": 0.42}}}, "RPBE": {"outcomes": {"50 to 575 °C": "no growth of W, with solid WC favoured", "600 to 650 °C": "no growth of W, with solid C favoured"}, "°C": [100, 150, 200, 250, 300, 350, 400], "W in a cycle": [0, 0, 0, 0, 0, 0, 0], "W from the precursor alone, with no sink for its carbon": [0, 0, 0, 0, 0, 0, 0.0057], "W from the precursor alone, if its residues can form solids, and its carbon graphite, with no barrier": [0, 0, 0, 0, 0, 0, 0.0057], "C left in broken ligands by its first dose": [0, 0, 0, 0.0078, 0.019, 0.04, 0.078], "at_400_°C_where_the_cycles_give_no_growth": {"left_on_each_nm2": {"C2*": 5.8, "O*": 5.0, "C*": 0.064}, "most_limiting_step": "The face is still slowly filling with C, of which the doses remove less than they bring."}}, "rev-vdW-DF2, if every adsorbate crowds every other": {"50 to 225 °C": "no growth of W, with solid WC favoured", "250 to 275 °C": "no growth of W, with solid C favoured", "300 to 550 °C": "no growth of W, with solid WC favoured", "575 to 650 °C": "no growth of W, with solid C favoured"}}, "one_simulated_cycle": {"about": "Cycle 100 of rev-vdW-DF2's simulation at 400 °C, on each nm². Only the largest amounts are given.", "doses": [{"dose": "W(C6H6)2", "gases_given_off_less_taken_up": {}, "left_after_its_purge": {"C2*": 7.0}}, {"dose": "CH3CH2OH", "gases_given_off_less_taken_up": {}, "left_after_its_purge": {"C2*": 7.0}}]}, "simulated_window_up_to_400_°C": {"rev-vdW-DF2": "none", "r²SCAN+rVV10": "none", "optB88-vdW": "none", "RPBE": "none", "agreement": "No functional has one.", "rev-vdW-DF2, if every adsorbate crowds every other": "none"}}